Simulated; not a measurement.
{"title": "A matched pair for the selective deposition of HfO₂: Hf(OiPr)₄, with no inhibitor, on H-terminated Si and on SiO₂", "precursor": "Hf(OiPr)₄ [tetraisopropoxohafnium]", "series": ["Selective deposition: Hf(OiPr)₄ [tetraisopropoxohafnium], with no inhibitor, on two surfaces. The first is each member in turn, and the second is amorphous SiO₂ with 4.1 OH per nm²", "Selective deposition: each precursor, with no inhibitor, on two surfaces. The first is Si(100)-(2×1), with one H on each dimer atom, and the second is amorphous SiO₂ with 4.1 OH per nm²"], "method": "Plane-wave PAW DFT, on periodic slabs. Learned potentials quenched any glass and proposed the poses and paths, and r²SCAN+rVV10 refined the lowest, so it gives the structures, bond lengths and charges. The other functionals' energies are single points on those structures, with hybrids only where the slab has a gap. A lower pose or path may exist, and only a few sorts of first reaction were searched.", "known_errors": "Such calculations failed our test of whether they predict a measured selectivity. A kinetic rule, which we fixed beforehand, turned their energies into a call of growth on one surface, on the other, or with no selectivity. It was right for 22 of 50 published cases (44%), where always saying “no selectivity” is right for 25. Of the 25 selective cases it got 6 and had 3 backwards, and it called 9 of the other 25 selective. Where all the functionals agreed it was right for 19 of 38. On 24 further cases it got 11, as does that same guess. This tests the slabs, the energies and that rule together, and says nothing of any one energy's accuracy. The simpler comparisons of rates that are given here weren't tested themselves, and neither they nor the methods' agreement should be read as a forecast of whether or where a film grows. Each surface is one small, ideal patch, which is taken to stay as it is. A rate is that of the most reactive site that was found, however scarce, so a face with few such sites can seem as reactive as one with many. Steps, grain boundaries, dirt, later reactions, the precursor's decomposition in the gas and the growth of nuclei are left out, so a ratio of first steps' rates isn't a film's selectivity. This method's transition states missed our check against measurements: r²SCAN+rVV10 put 18 of 19, mostly of small molecules on silicon and metals, lower against the gas than experiments do, and was off by 0.38 eV on average (76% of their mean size, or 3.7 decades in a rate at 250 °C), and rev-vdW-DF2 by 0.30 eV (59%). A second check judged r²SCAN+rVV10's mean errors by pass marks that we fixed beforehand. Its measurements are mostly of small molecules, and its desorptions mostly of weakly bound ones, near 200 K. The 55 free-energy barriers to desorption from metals were 22% off, mostly too high, which passes, but is no better than guessing one value for all (rev-vdW-DF2 was 30% off, mostly too low, and misses). Without Au and Ag r²SCAN+rVV10's error is 32%, which would miss. The 31 on bare oxides and graphite were 18% off, which passes (rev-vdW-DF2 was 29% off, and misses). The 20 prefactors of desorption were 1.5 decades off, mostly too high, which only just passes, but is no better than guessing one value for all. The 16 free-energy barriers to a first reaction on metals were 26% off, mostly too low, which misses (rev-vdW-DF2 was 26% off, mostly too low, and misses). The 14 free-energy barriers to a layer's decomposition on metals were 51% off, mostly too high, which misses, and is no better than guessing one value for all (rev-vdW-DF2 was 50% off, and misses). The worst was four times too high, in a perfect layer that left its fragments no free site, and 3 more layers gave no value. The 10 chances that a precursor reacts at a collision were 4.2 decades off, too high in 8, which misses, and is no better than guessing one value for all (rev-vdW-DF2 was 4.0 decades off, too high in 8, and misses). About half of those references are our estimates from the dose that saturates a face, whereas the calculation is for its best site. The 12 chances that H₂ or CH₄ reacts at a collision with a metal were 1.6 decades off, too high in 12, which passes (rev-vdW-DF2 was 1.0 decades off, too high in 10, and passes). The 43 full layers' densities were 27% off, which misses. On metals the outcome was right for 42 of 43 molecules that react on heating, and 18 of 27 that leave whole, which misses. Another 5 of its slowest cases hadn't ended. No rate was checked for a precursor of Mo, Ru or Hf, on a native oxide, or for any precursor on a layer. Our H-terminated Si(100) is taken to keep all its H, but a dimer's loss of H₂ costs only 2.2 eV on average in r²SCAN+rVV10. So a hot face has some bare dimers, whose reactions are left out, and can outweigh those that are given. The SiO₂ slab isn't in its lowest form. The values here count from the slab as it was prepared, unless they say otherwise.", "definitions": "Energies are electronic ones, in eV, with no zero-point term. A binding energy, a top and a reaction energy count from the surface and the molecule apart, and are negative where they lie lower. A reaction's top is its highest saddle, or what stands in for one, and its products may lie higher still. Its barrier is that top above the whole molecule's bound state, as it's given. No barrier was searched between that state and the gas or a path's start, so the desorption barrier is taken as the binding's size. A reaction's values are those of the site where its path was followed, and its product may lie lower at another. A table of the fastest reaction's rates takes each method's own fastest at each temperature. A star marks what is bound to the surface, and ·H a molecule or ligand that has taken up a hydrogen.", "rates": {"about": "Rates are by transition-state theory, from each named method's energies on r²SCAN+rVV10's structures, with a value for each temperature. The spread is the range of the methods' logarithms. rev-vdW-DF2 and optB88-vdW are close kin, so their agreement shows little. Gases are ideal, with their translation, rigid rotation, symmetry number and spin. Calculated vibrations are r²SCAN+rVV10's harmonic ones, of the whole molecule and of the surface's light atoms that it engages. A small imaginary one counts as real, and any under 50 cm⁻¹ is raised to that. Estimated vibrations come from a rule of ours, which turns a gas's rigid motions into soft vibrations and is fitted to calculated ones, so their prefactors are only typical ones. On 919 calculated states, most of them outside that fit, it misses the free energy's thermal part by 12% on average (about 13-fold in a rate at 280 °C), and by far more with bulky ligands, so it's shifted to match a like calculated state where there is one. Every site is taken to cover 0.2 nm², to match the calculated one, to ignore its neighbours and to trap each molecule that strikes it while it's empty. Desorption follows from that by detailed balance. “At once” marks a constant over kT/h, about 10¹³ s⁻¹, where this theory fails and no spread is given. A reaction's rate is how fast an unreacted site is converted for good, if that were its only reaction. A product can fall back until its by-product leaves, or until a further step uses it up, which is assumed to take a second. Only the time that a site spends unreacted is counted, so a rate can exceed that step's. The rate includes the wait for a molecule, so it can't exceed the collisions, and methods that all reach that limit may still differ on the barrier. Tunnelling, other conformers and a weakly bound molecule's free gliding are left out, so the spread isn't the whole error. These are single steps on an ideal face, and not rates of growth.", "celsius": [150, 250, 350], "pressures_Pa": {"precursor": 10}}, "surfaces": {"H-terminated Si": {"is": "Si(100)-(2×1), with one H on each dimer atom", "note": "This is the flat monohydride, whereas a wafer that was last cleaned in HF is rougher and richer in H.", "slab's_band_edges_from_the_vacuum_eV": {"r²SCAN+rVV10": {"highest_filled": -5.39, "lowest_empty": -3.4}, "HSE06-D3(BJ)": {"highest_filled": -5.63, "lowest_empty": -3.21}}}, "SiO₂": {"is": "amorphous SiO₂ with 4.1 OH per nm²", "note": "This is one patch of 1.5 nm² of one glass, whose sites differ from each other and from other patches'. It has strained small rings, and hollows about 5 Å deep.", "slab's_band_edges_from_the_vacuum_eV": {"r²SCAN+rVV10": {"highest_filled": -8.15, "lowest_empty": -1.93}, "HSE06-D3(BJ)": {"highest_filled": -9.09, "lowest_empty": -1.75}}}}, "precursor_on_the_clean_surfaces": {"H-terminated Si": {"cell": "2.36 nm², 160 atoms before the gas, 2×2 k-points and 540 eV", "whole_molecule": {"held_by": "no bond or hydrogen bond, going by distances", "shortest_distances_Å": {"its Hf to the face's H": 3.42}, "binding_energy_eV": {"r²SCAN+rVV10": -0.75, "rev-vdW-DF2": -0.73, "optB88-vdW": -1.04, "HSE06-D3(BJ)": -0.94, "ωB97M-V": -0.92, "spread": "0.31 eV (41%)"}, "vibrations": "calculated", "desorption": {"log10_rate_constant_per_second": {"r²SCAN+rVV10": [11.6, "at once", "at once"], "rev-vdW-DF2": [11.8, "at once", "at once"], "optB88-vdW": [8.2, 10.3, 11.8], "HSE06-D3(BJ)": [9.3, 11.3, 12.6], "ωB97M-V": [9.6, 11.5, 12.7], "spread": [3.6, null, null]}}}, "fastest_reaction_by_r²SCAN+rVV10_at_250_C": {"equation": "Si–H* + Hf(OiPr)₄ → Si–OiPr* + HfH(OiPr)₃", "sort": "a swap of its OiPr for the hydrogen of the face's Si–H", "lengths_at_its_top_Å": {"Si–H, parting": 1.53, "Si–O, forming": 2.07, "Hf–H, forming": 2.68}, "reaction_energy_with_the_by_product_in_the_gas_eV": {"r²SCAN+rVV10": 0.69, "rev-vdW-DF2": 0.62, "optB88-vdW": 0.56, "HSE06-D3(BJ)": 0.63, "ωB97M-V": 0.57, "spread": "0.13 eV (19%)"}, "desorption_barrier_of_the_by_product_eV": {"r²SCAN+rVV10": 1.13, "rev-vdW-DF2": 0.99, "optB88-vdW": 1.24, "HSE06-D3(BJ)": 1.27, "ωB97M-V": 1.26, "spread": "0.28 eV (25%)"}, "vibrations": "calculated", "log10_prefactor_per_second_at_250_C": 11.9}, "other_reactions": [{"equation": "Hf(OiPr)₄ → HfC₁₂H₂₈O₄(H)*, with what it took from the face in brackets", "r²SCAN+rVV10": {"reaction_energy_eV": -0.44}, "notes_on_the_results": {"doubts": ["At 250 °C its product mostly falls back."]}}, {"equation": "Si–H* + Hf(OiPr)₄ → Si–Hf(OiPr)₃* + iPrOH", "r²SCAN+rVV10": {"reaction_energy_with_the_by_product_in_the_gas_eV": 0.57}}]}, "SiO₂": {"cell": "1.45 nm², 101 atoms before the gas, 1×1 k-points and 540 eV", "whole_molecule": {"held_by": "1 bond between its Hf and the face's O and 2 hydrogen bonds between its O and the face's H", "shortest_distances_Å": {"its Hf to the face's O": 2.4, "its O to the face's H": 1.46}, "its_most_stretched_bond": "Hf–O, by 5%", "bader_charge_of_the_bound_molecule_e": 0.12, "binding_energy_eV": {"r²SCAN+rVV10": -1.68, "rev-vdW-DF2": -1.48, "optB88-vdW": -1.9, "HSE06-D3(BJ)": -1.7, "ωB97M-V": -1.64, "spread": "0.42 eV (25%)"}, "vibrations": "calculated", "desorption": {"log10_prefactor_per_second_at_250_C": 21.3, "log10_rate_constant_per_second": {"r²SCAN+rVV10": [1.7, 5.5, 8.0], "rev-vdW-DF2": [4.1, 7.4, 9.6], "optB88-vdW": [-0.9, 3.3, 6.2], "HSE06-D3(BJ)": [1.5, 5.3, 7.8], "ωB97M-V": [2.2, 5.8, 8.3], "spread": [5.0, 4.1, 3.4]}}}, "fastest_reaction_by_r²SCAN+rVV10_at_250_C": {"equation": "O–H* + Hf(OiPr)₄ → O–Hf(OiPr)₃* + iPrOH", "doubts": ["Some of these results are doubtful; see the notes after them."], "sort": "exchange of its OiPr with the face's O–H", "lengths_at_its_top_Å": {"O–H, parting": 1.12, "H–O, forming": 1.31, "Hf–O, forming": 2.34}, "reaction_energy_with_the_by_product_in_the_gas_eV": {"r²SCAN+rVV10": -1.2, "rev-vdW-DF2": -1.12, "optB88-vdW": -1.41, "HSE06-D3(BJ)": -1.34, "ωB97M-V": -1.22, "spread": "0.29 eV (24%)"}, "desorption_barrier_of_the_by_product_eV": {"r²SCAN+rVV10": 0.94, "rev-vdW-DF2": 0.81, "optB88-vdW": 1.0, "HSE06-D3(BJ)": 0.83, "ωB97M-V": 0.94, "spread": "0.19 eV (20%)"}, "vibrations": "calculated", "log10_prefactor_per_second_at_250_C": 12.2, "notes_on_the_results": {"doubts": ["Another proposed path, which might be lower, came to nothing in DFT."]}}}}, "comparison": {"about": "These are calculated steps on ideal slabs, and no forecast of whether or where a film grows, even where the methods agree. A rule that we built on such steps called 22 of 50 published cases of selective deposition rightly (44%), where always saying “no selectivity” gets 25. What follows comes from the same states as the rates above. The precursor's uptake is how often an empty site gains it for at least a second. Where the bound molecule stays that long, every collision is assumed to count, less any that a calculated saddle before that state turns back. Otherwise it's the collisions times the chance of its likeliest reaction that leaves its central atom there. It has a range where a product can fall back or carry that atom off, or where the whole molecule, if it ignored its neighbours, would fill most sites but leaves within a second, as the further step that uses that state up takes a second or no time. Where r²SCAN+rVV10 has a by-product leave within that second, its calculated exit is the further step, and gives no range.", "log10_of_the_precursor's_uptake_on_H-terminated Si_over_that_on_SiO₂": {"r²SCAN+rVV10": ["-12.7 to -10.6", "-11.5 to -10.1", -10.6], "rev-vdW-DF2": ["-12.0 to -10.9", -10.9, -10.1], "optB88-vdW": ["-10.3 to -7.4", "-9.5 to -7.4", "-8.9 to -7.4"], "HSE06-D3(BJ)": [-9.2, -8.8, -8.4], "ωB97M-V": ["-12.4 to -9.5", "-11.3 to -9.1", "-10.5 to -8.8"], "spread": [3.5, 3.5, 3.2]}, "at_250_C": "By r²SCAN+rVV10, on H-terminated Si the precursor is taken up by reacting (Si–H* + Hf(OiPr)₄ → Si–Hf(OiPr)₃* + iPrOH), at about 10^-7 s⁻¹, or at about 10^-6 s⁻¹ if the product of another path (Hf(OiPr)₄ → HfC₁₂H₂₈O₄(H)*, with what it took from the face in brackets), which can fall back, is used up at once. On SiO₂ the precursor is taken up by reacting (O–H* + Hf(OiPr)₄ → O–Hf(OiPr)₃* + iPrOH), at about 10^4 s⁻¹. Its calculated uptake is at least tenfold faster on SiO₂ by all 5 methods."}, "run_times": {"about": "Measured hours of all the calculations that this pair draws on, most of which other records share. A card is a GPU.", "programs": ["dft", "dft", "PET-MAD-S 1.6.0", "dft-python", "simple-dftd3 1.7"], "r²SCAN+rVV10": {"core_hours": 867.78}, "rev-vdW-DF2": {"core_hours": 29.97}, "optB88-vdW": {"core_hours": 22.61}, "HSE06-D3(BJ)": {"core_hours": 97.93, "card_hours": 0.04}, "ωB97M-V": {"core_hours": 1001.01, "card_hours": 0.13}, "searches, and other runs": {"core_hours": 860.72, "card_hours": 0.15}}}